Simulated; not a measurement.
{"formula": "Bi3MoO7", "space_group": "C2", "property": "effective masses", "method": {"name": "r²SCAN+U without spin–orbit coupling or phonons, as the bare bands' conductivity masses, averaged over each edge's carriers at 300 K", "program": "The DFT code and BoltzTraP2 26.3.1"}, "notes": ["A carrier's mass is the harmonic mean over directions.", "The distance to the next band is the least at one k-point, among the states within 0.1 eV of the edge.", "Spin–orbit coupling on its heavy atoms can change the masses markedly.", "The moments are held in their order, which a real crystal may have lost at 300 K. Another order, even of nearly the same energy, can halve or double a heavy mass.", "These masses can depend strongly on the U, and with the same U two codes differed by a quarter in one of our tests. Real carriers in such a crystal may hop as small polarons, which are left out.", "The remaining notes are on the crystal's structure and ground state.", "The gap in r²SCAN+U may be too narrow, but a U on Mo or W can also open a gap in a crystal that is really a metal.", "r²SCAN+U can choose the wrong magnetic order, or give one to a crystal that really has none.", "A U can give moments to a compound with one d electron that really has none, as it does the metal SrVO₃, and VO₂, whose ions really pair.", "With a U, an order of the d orbitals can distort a crystal far more than it really does."], "caution": "Some of these results are doubtful; see the notes after them.", "structure": {"cell": {"a": 7.772, "b": 11.032, "c": 7.622, "beta": 90.99}, "sites": [["Bi", "4c", 0.0493, 0, 0.2486], ["Bi", "4c", 0.2315, 0.2634, 0.0232], ["Bi", "4c", 0.2387, 0.7425, 0.4916], ["Mo", "4c", 0.0058, 0.492, 0.2511], ["O", "2a", 0, 0.1528, 0], ["O", "2a", 0, 0.4195, 0], ["O", "2a", 0, 0.8916, 0], ["O", "2b", 0, 0.1604, 0.5], ["O", "2b", 0, 0.5274, 0.5], ["O", "2b", 0, 0.8765, 0.5], ["O", "4c", 0.1532, 0.6078, 0.1944], ["O", "4c", 0.1654, 0.354, 0.2905], ["O", "4c", 0.2035, 0.6088, 0.7796], ["O", "4c", 0.2082, 0.377, 0.7212]], "relaxed_in": "r²SCAN+U (U = 2.7 eV on Mo)", "starting_structure": "a calculated one from the Alexandria database"}, "values": {"electron_mass_mₑ": 3.8, "electron_masses_by_direction_mₑ": {"along b": 2.4, "along a": 3.3, "normal to the ab plane": 13}, "electron_density_of_states_mass_mₑ": 6.5, "effective_density_of_conduction_states_at_300_K_per_cm3": 4.2e+20, "distance_to_the_next_conduction_band_of_its_spin_eV": 0.03, "hole_mass_mₑ": 4.1, "hole_masses_by_direction_mₑ": {"along b": 2.8, "at 12° from [10−1]": 4.6, "at 11° from [101]": 6.7}, "hole_density_of_states_mass_mₑ": 3.6, "effective_density_of_valence_states_at_300_K_per_cm3": 1.7e+20, "distance_to_the_next_valence_band_of_its_spin_eV": 0.1}, "ground_state": {"method": "r²SCAN+U", "program": "dft", "energy_above_hull_meV_per_atom": 31, "magnetic_order": "antiferromagnetic"}, "notes_on_the_results": {"notes": ["The magnetic cell is twice as large as the crystal's primitive cell. That folds the bands, so the next band can be the same one, brought from another wavevector.", "The remaining notes are on the crystal's structure and ground state.", "The crystal's relaxation began in space group C222_1 with 22 atoms in the primitive cell, and didn't keep that symmetry.", "Started from a learned potential's guess instead, DFT relaxes the crystal into another form, with space group P1 and 14.87 Å³ per atom, which is 3 meV per atom lower."], "on_the_method": {"known_error": "We have no test on magnets or on bands as narrow as its electrons' and holes', whose masses depend strongly on the functional and the U, and whose real carriers often hop as small polarons."}}, "run_times": {"this_property": ["r²SCAN+U single point with band energies, 5 runs (44 atoms, 64 k-points, spin-polarised): from 78 s (bands at 32 k-points) to 7.9 min (bands at 320 k-points) on 16 vCPUs (AMD EPYC), summing to 30 min.", "BoltzTraP2, band interpolation and Boltzmann transport (44 atoms, 12 bands, 477 irreducible k-points): 5 s on 4 vCPUs (AMD EPYC).", "Together these used 8.1 vCPU-hours."]}}